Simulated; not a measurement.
{"formula": "La3CoTe", "space_group": "P6_3/m", "property": "magnetic ground state among collinear orders", "method": {"name": "r²SCAN+rVV10", "program": "dft", "known_error": "On metals of V to Ni other than oxides and halides in our tests, it told rightly whether a magnet has a net moment or is an antiferromagnet in 82 of 96, made strong magnets' net moments 14% too large on average, and gave moments to 13 of 22 that have no magnetic order. Its competing phases and elements may have used any of our builds. Put on one zero, their energies agreed within 0.13 meV per atom in nine of ten, but about one magnetic run in fifty ended in another state."}, "notes": ["The moments are spins alone, and a site's is that within a sphere whose radius is about 0.4 of its atom's shortest bond.", "The values with spin–orbit coupling rest on a further run, with no atom moved and the spins started along c. All the others leave it out.", "Moments that are too large can reverse the polarisation's sign, as they do in iron.", "In our tests, without rVV10, r²SCAN made most magnetic metals' net moments too large, a few by over half. A weak moment can be several times too large, and even a large one may not be real."], "caution": "Some of these results are doubtful; see the notes after them.", "structure": {"cell": {"a": 8.466, "c": 4.616}, "sites": [["La", "6h", 0.3549, 0.0745, 0.25], ["Co", "2a", 0, 0, 0.25], ["Te", "2c", "1/3", "2/3", 0.25]], "relaxed_in": "r²SCAN+rVV10", "starting_structure": "a calculated one from the Alexandria database"}, "values": {"magnetic_order": "ferromagnetic", "kind_of_order_is_decided_in_this_method": true, "net_moment_μB_per_formula_unit": 2.79, "magnetisation_T": 0.23, "site_moments_μB": {"La": 0.12, "Co": 1.41}, "spin_polarisation_at_fermi_level_percent": -25, "with_spin_orbit": {"sizes_of_spin_moments_μB": {"Co": 1.41}, "net_spin_moment_μB_per_formula_unit": 2.84}, "without_it_on_the_same_k_points": {"sizes_of_spin_moments_μB": {"Co": 1.42}, "net_spin_moment_μB_per_formula_unit": 2.85}, "list_of_orders": [{"order": "parallel spins", "energy_meV_per_magnetic_atom": 0}, {"order": "spins opposed in none of the Co–Co pairs at 2.31 Å and 1/3 at 8.47 Å", "energy_meV_per_magnetic_atom": 24}, {"order": "spins opposed in none of the Co–Co pairs at 2.31 Å and 2/3 at 8.47 Å", "energy_meV_per_magnetic_atom": 52}, {"order": "spins opposed in half of the Co–Co pairs at 2.31 Å and 2/3 at 8.47 Å", "energy_meV_per_magnetic_atom": 234}, {"order": "spins opposed in all of the Co–Co pairs at 2.31 Å and 2/3 at 8.47 Å (0.4 μB on Co)", "energy_meV_per_magnetic_atom": 335}]}, "ground_state": {"method": "r²SCAN+rVV10", "program": "dft", "energy_above_hull_meV_per_atom": 50}, "notes_on_the_results": {"notes": ["By their coarse meshes of k-points, the list's energies can be several meV off.", "The polarisation is averaged over about 0.1 eV, and is negative since it favours the minority spin.", "The crystal's relaxation moved far from the starting structure.", "The crystal's relaxation began in space group P2_1/m with 10 atoms in the primitive cell, and ended within 0.03 Å of the higher symmetry of space group P6_3/m.", "The crystal lies 50 meV per atom above another structure of this formula, one built by analogy with a form of La₃CoSb, in space group Pnma.", "This is the lowest state found from eight collinear starts. The list's distances and energies, per Co, are from rougher runs with fewer k-points, on the structure relaxed from parallel spins. With the two compared states relaxed and with the full k-points, the best other state of short period (spins opposed in none of the pairs at 2.31 Å and 2/3 at 8.47 Å) lies 48 meV per Co higher. An order that turns over less often, as with two layers up and two down, or unevenly, as with one spin in four, lies closer to parallel spins, at +19.1 meV per Co with the full k-points, but isn't counted as the best other state. The list leaves out further states, from +259 up."]}}